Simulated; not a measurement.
{"series": "Selective deposition: Mo(NMe₂)₄ [tetrakis(dimethylamido)molybdenum], with no inhibitor, on two surfaces. The first is each member in turn, and the second is amorphous SiO₂ with 4.1 OH per nm²", "what_changes": "the first surface", "about": "These values are gathered from the members' own records, and the series may have further members that aren't given here. A pair of members is compared in the methods that have both. The methods disagree on it if two put it in opposite orders, each by more than any stated margin, and it's otherwise too close to tell if one is within that margin. Signs are counted likewise. A percentage is null where the mean size is within the margin. Agreement between methods doesn't show that they're right.", "quantities": [{"quantity": "log₁₀ of the precursor's uptake on the first surface over that on the second, at 250 °C", "methods_and_checks": ["Plane-wave PAW DFT, on periodic slabs. Learned potentials quenched any glass and proposed the poses and paths, and r²SCAN+rVV10 refined the lowest, so it gives the structures, bond lengths and charges. The other functionals' energies are single points on those structures, with hybrids only where the slab has a gap. A lower pose or path may exist, and only a few sorts of first reaction were searched. Rates are by transition-state theory, with the precursor at 10 Pa, and some vibrations only estimated. They can't exceed the collisions, so methods that reach that limit agree whatever their barriers. The precursor's uptake is how often an empty site gains it for at least a second. Where the bound molecule stays that long, every collision is assumed to count, less any that a calculated saddle before that state turns back. Otherwise it's the collisions times the chance of its likeliest reaction that leaves its central atom there. It has a range where a product can fall back or carry that atom off, or where the whole molecule, if it ignored its neighbours, would fill most sites but leaves within a second, as the further step that uses that state up takes a second or no time. Where r²SCAN+rVV10 has a by-product leave within that second, its calculated exit is the further step, and gives no range. A method that gives a member such a range has no value for it, so the tallies leave it out, and can overstate the agreement. An H that splits off on a metal is assumed not to return. rev-vdW-DF2 and optB88-vdW are close kin, so their agreement shows little. A star marks what is bound to the surface, and ·H a molecule or ligand that has taken up a hydrogen. This method's transition states missed our check against measurements: r²SCAN+rVV10 put 18 of 19, mostly of small molecules on silicon and metals, lower against the gas than experiments do, and was off by 0.38 eV on average (76% of their mean size, or 3.7 decades in a rate at 250 °C), and rev-vdW-DF2 by 0.30 eV (59%). A second check judged r²SCAN+rVV10's mean errors by pass marks that we fixed beforehand. Its measurements are mostly of small molecules, and its desorptions mostly of weakly bound ones, near 200 K. The 55 free-energy barriers to desorption from metals were 22% off, mostly too high, which passes, but is no better than guessing one value for all (rev-vdW-DF2 was 30% off, mostly too low, and misses). Without Au and Ag r²SCAN+rVV10's error is 32%, which would miss. The 31 on bare oxides and graphite were 18% off, which passes (rev-vdW-DF2 was 29% off, and misses). The 20 prefactors of desorption were 1.5 decades off, mostly too high, which only just passes, but is no better than guessing one value for all. The 16 free-energy barriers to a first reaction on metals were 26% off, mostly too low, which misses (rev-vdW-DF2 was 26% off, mostly too low, and misses). The 14 free-energy barriers to a layer's decomposition on metals were 51% off, mostly too high, which misses, and is no better than guessing one value for all (rev-vdW-DF2 was 50% off, and misses). The worst was four times too high, in a perfect layer that left its fragments no free site, and 3 more layers gave no value. The 10 chances that a precursor reacts at a collision were 4.2 decades off, too high in 8, which misses, and is no better than guessing one value for all (rev-vdW-DF2 was 4.0 decades off, too high in 8, and misses). About half of those references are our estimates from the dose that saturates a face, whereas the calculation is for its best site. The 12 chances that H₂ or CH₄ reacts at a collision with a metal were 1.6 decades off, too high in 12, which passes (rev-vdW-DF2 was 1.0 decades off, too high in 10, and passes). The 43 full layers' densities were 27% off, which misses. On metals the outcome was right for 42 of 43 molecules that react on heating, and 18 of 27 that leave whole, which misses. Another 5 of its slowest cases hadn't ended. No rate was checked for a precursor of Mo, Ru or Hf, on a native oxide, or for any precursor on a layer. Such calculations failed our test of whether they predict a measured selectivity. A kinetic rule, which we fixed beforehand, turned their energies into a call of growth on one surface, on the other, or with no selectivity. It was right for 22 of 50 published cases (44%), where always saying “no selectivity” is right for 25. Of the 25 selective cases it got 6 and had 3 backwards, and it called 9 of the other 25 selective. Where all the functionals agreed it was right for 19 of 38. On 24 further cases it got 11, as does that same guess. This tests the slabs, the energies and that rule together, and says nothing of any one energy's accuracy. The simpler comparisons of rates that are given here weren't tested themselves, and neither they nor the methods' agreement should be read as a forecast of whether or where a film grows. Each surface is one small, ideal patch, which is taken to stay as it is. A rate is that of the most reactive site that was found, however scarce, so a face with few such sites can seem as reactive as one with many. Steps, grain boundaries, dirt, later reactions, the precursor's decomposition in the gas and the growth of nuclei are left out, so a ratio of first steps' rates isn't a film's selectivity."], "members": [{"member": "Cu₂O(100) with 5.6 bridging OH per nm² (a model of copper's native oxide)", "note": "By r²SCAN+rVV10, on oxidised Cu the precursor is taken up by reacting (O–H* + Mo(NMe₂)₄ → O–Mo(NMe₂)₃* + HNMe₂), at about 10^3 s⁻¹. On SiO₂ the precursor is taken up by reacting (O–H* + Mo(NMe₂)₄ → O–Mo(NMe₂)₃* + HNMe₂), at about 10^4 s⁻¹. On SiO₂ DFT didn't search for a barrier on the way to that path's start, so the rate may be too high. Its calculated uptake is within tenfold on the two by r²SCAN+rVV10 and optB88-vdW, but at least tenfold faster on SiO₂ by rev-vdW-DF2 and HSE06-D3(BJ). It's over 1 s⁻¹ on both by all 4 methods. Its reaction on SiO₂ has these doubts. ", "r²SCAN+rVV10": -0.8, "rev-vdW-DF2": -3.4, "optB88-vdW": -0.8, "HSE06-D3(BJ)": -1.3}, {"member": "Si(100)-(2×1), with one H on each dimer atom", "note": "By r²SCAN+rVV10, on H-terminated Si the precursor is taken up by reacting (Si–H* + Mo(NMe₂)₄ → Si–Mo(NMe₂)₃* + HNMe₂), at about 10^-2 s⁻¹. On H-terminated Si part of that reaction's way has no calculated top, so the rate may be too high. On SiO₂ the precursor is taken up by reacting (O–H* + Mo(NMe₂)₄ → O–Mo(NMe₂)₃* + HNMe₂), at about 10^4 s⁻¹. On SiO₂ DFT didn't search for a barrier on the way to that path's start, so the rate may be too high. Its calculated uptake is at least tenfold faster on SiO₂ by all 4 methods. It's over 1 s⁻¹ on both by HSE06-D3(BJ). Its binding on H-terminated Si has these doubts. In r²SCAN+rVV10 the bound molecule closes the slab's gap, so part of an electron has probably moved between them, and the binding may depend more than usual on the cell and the functional. D3's coefficients for Mo switch near these structures, by a step of about 0.11 eV for each such atom, so HSE06-D3(BJ)'s values are less sure. Its reaction on H-terminated Si has these doubts. Its saddle is that of one stage of the reaction, and wasn't joined to the reactants and the product, so a higher one may lie on the way. Its reaction on SiO₂ has these doubts. Our H-terminated Si(100) is taken to keep all its H, but a dimer's loss of H₂ costs only 2.2 eV on average in r²SCAN+rVV10. So a hot face has some bare dimers, whose reactions are left out, and can outweigh those that are given.", "r²SCAN+rVV10": -5.8, "rev-vdW-DF2": -5.9, "optB88-vdW": -4.4, "HSE06-D3(BJ)": -4.1}, {"member": "TiN(111), with a full layer of O in the places of the next N, and H on one O in three", "note": "By r²SCAN+rVV10, on oxidised TiN the precursor is taken up by reacting (O–H* + Mo(NMe₂)₄ → O–Mo(NMe₂)₃* + HNMe₂), at very roughly 10^4 s⁻¹. On oxidised TiN the top is no saddle, so the rate is rough. On SiO₂ the precursor is taken up by reacting (O–H* + Mo(NMe₂)₄ → O–Mo(NMe₂)₃* + HNMe₂), at about 10^4 s⁻¹. On SiO₂ DFT didn't search for a barrier on the way to that path's start, so the rate may be too high. Its calculated uptake is within tenfold on the two by r²SCAN+rVV10 and optB88-vdW, but at least tenfold faster on SiO₂ by rev-vdW-DF2. It's over 1 s⁻¹ on both by all 3 methods. Its binding on oxidised TiN has these doubts. The search for poses also met a reacted state (Mo(NMe₂)₄ → MoC₈H₂₄N₄(H₃)*, with what it took from the face in brackets) at about -2.2 eV in r²SCAN+rVV10, below the bound molecule and every product on the surface that is given. No path to it is given, so the molecule may be held more firmly than these values and rates suggest. Its reaction on oxidised TiN has these doubts. Its top is no saddle, but a structure on the way that stands in for one, so it's rough. Its reaction on SiO₂ has these doubts. Our oxidised TiN ends in a closed, ordered layer, in which each O is bonded to three Ti, with no terminal OH or open Ti. In r²SCAN+rVV10 at 250 °C, eight inhibitors reacted 3 to 26 decades more slowly on it than on our amorphous TiO₂, so a real, disordered oxide on TiN may be far more reactive.", "r²SCAN+rVV10": 0.0, "rev-vdW-DF2": -1.3, "optB88-vdW": 0.0}, {"member": "a disordered RuO₂ layer on Ru(0001), with 3.8 OH per nm² (a model of ruthenium's native oxide)", "note": "By r²SCAN+rVV10, on oxidised Ru the precursor binds by 3.8 eV and stays, and is assumed to be taken up at every collision, which is an upper limit, as any barrier on its way in is left out. On oxidised Ru the face has to rearrange to reach its bound state. On SiO₂ the precursor is taken up by reacting (O–H* + Mo(NMe₂)₄ → O–Mo(NMe₂)₃* + HNMe₂), at about 10^4 s⁻¹. On SiO₂ DFT didn't search for a barrier on the way to that path's start, so the rate may be too high. Its calculated uptake is within tenfold on the two by all 3 methods. It's over 1 s⁻¹ on both by all 3 methods. Its binding on oxidised Ru has these doubts. The face has rearranged under the bound molecule, in that 1 of its Ru–O bonds parted. The binding includes that, and no barrier to it was searched for. In r²SCAN+rVV10 the sizes of the face's moments grow by 3 μB in all under the bound molecule, and the binding includes that change. Its reaction on SiO₂ has these doubts. ", "r²SCAN+rVV10": 0.0, "rev-vdW-DF2": 0.0, "optB88-vdW": 0.0}, {"member": "amorphous MoO₃ with 4.1 OH per nm² (a model of molybdenum's native oxide)", "note": "By r²SCAN+rVV10, on oxidised Mo the precursor binds by 3.6 eV and stays, and is assumed to be taken up at every collision, which is an upper limit, as any barrier on its way in is left out. On SiO₂ the precursor is taken up by reacting (O–H* + Mo(NMe₂)₄ → O–Mo(NMe₂)₃* + HNMe₂), at about 10^4 s⁻¹. On SiO₂ DFT didn't search for a barrier on the way to that path's start, so the rate may be too high. Its calculated uptake is within tenfold on the two by all 4 methods. It's over 1 s⁻¹ on both by all 4 methods. Its binding on oxidised Mo has these doubts. D3's coefficients for Mo switch near these structures, by a step of about 0.18 eV for each such atom, so HSE06-D3(BJ)'s values are less sure. Its reaction on SiO₂ has these doubts. ", "r²SCAN+rVV10": 0.0, "rev-vdW-DF2": 0.0, "optB88-vdW": 0.0, "HSE06-D3(BJ)": 0.0}, {"member": "amorphous Si₃N₄ with 4.3 NH₂ and 4.3 NH per nm²", "note": "By r²SCAN+rVV10, on Si₃N₄ the precursor is taken up by reacting (N–H* + Mo(NMe₂)₄ → N–Mo(NMe₂)₃* + HNMe₂), at about 10^-2 s⁻¹. On SiO₂ the precursor is taken up by reacting (O–H* + Mo(NMe₂)₄ → O–Mo(NMe₂)₃* + HNMe₂), at about 10^4 s⁻¹. On SiO₂ DFT didn't search for a barrier on the way to that path's start, so the rate may be too high. Its calculated uptake is at least tenfold faster on SiO₂ by all 5 methods. Its binding on Si₃N₄ has these doubts. D3's coefficients for Mo switch near these structures, by a step of about 0.11 eV for each such atom, so HSE06-D3(BJ)'s values are less sure. Its reaction on Si₃N₄ has these doubts. The total spin changes on its way, and that crossing wasn't calculated. Its reaction on SiO₂ has these doubts. ", "r²SCAN+rVV10": -5.7, "rev-vdW-DF2": -7.2, "optB88-vdW": -4.2, "HSE06-D3(BJ)": -5.0, "ωB97M-V": -5.3}, {"member": "amorphous WO₃ with 4.1 OH per nm² (a model of tungsten's native oxide)", "note": "By r²SCAN+rVV10, on oxidised W the precursor binds by 2.2 eV and stays, and is assumed to be taken up at every collision, which is an upper limit, as any barrier on its way in is left out. On SiO₂ the precursor is taken up by reacting (O–H* + Mo(NMe₂)₄ → O–Mo(NMe₂)₃* + HNMe₂), at about 10^4 s⁻¹. On SiO₂ DFT didn't search for a barrier on the way to that path's start, so the rate may be too high. Its calculated uptake is within tenfold on the two by all 4 methods. It's over 1 s⁻¹ on both by all 4 methods. Its binding on oxidised W has these doubts. In r²SCAN+rVV10 both the bound molecule and the face have gained spin, so an electron has probably moved between them, and the binding includes that. D3's coefficients for W switch near these structures, by a step of about 0.13 eV for each such atom, so HSE06-D3(BJ)'s values are less sure. Its reaction on SiO₂ has these doubts. ", "r²SCAN+rVV10": 0.0, "rev-vdW-DF2": 0.0, "optB88-vdW": 0.0, "HSE06-D3(BJ)": 0.0}, {"member": "bare C54-TiSi₂(001)", "note": "By r²SCAN+rVV10, on TiSi₂(001) the precursor binds by 4.5 eV and stays, and is assumed to be taken up at every collision, which is an upper limit, as any barrier on its way in is left out. On SiO₂ the precursor is taken up by reacting (O–H* + Mo(NMe₂)₄ → O–Mo(NMe₂)₃* + HNMe₂), at about 10^4 s⁻¹. On SiO₂ DFT didn't search for a barrier on the way to that path's start, so the rate may be too high. Its calculated uptake is within tenfold on the two by all 3 methods. It's over 1 s⁻¹ on both by all 3 methods. Its reaction on SiO₂ has these doubts. ", "r²SCAN+rVV10": 0.0, "rev-vdW-DF2": 0.0, "optB88-vdW": 0.0}, {"member": "bare Co(0001)", "note": "By r²SCAN+rVV10, on Co(0001) the precursor binds by 2.9 eV and stays, and is assumed to be taken up at every collision, which is an upper limit, as any barrier on its way in is left out. On SiO₂ the precursor is taken up by reacting (O–H* + Mo(NMe₂)₄ → O–Mo(NMe₂)₃* + HNMe₂), at about 10^4 s⁻¹. On SiO₂ DFT didn't search for a barrier on the way to that path's start, so the rate may be too high. Its calculated uptake is within tenfold on the two by all 3 methods. It's over 1 s⁻¹ on both by all 3 methods. Its binding on Co(0001) has these doubts. The bound molecule comes within 2.6 Å of its periodic image, so its energy includes that contact. Its reaction on SiO₂ has these doubts. ", "r²SCAN+rVV10": 0.0, "rev-vdW-DF2": 0.0, "optB88-vdW": 0.0}, {"member": "bare Cu(111)", "note": "By r²SCAN+rVV10, on Cu(111) the precursor is taken up by reacting (Mo(NMe₂)₄ → C₈H₂₃MoN₄* + H*, by C–H scission), at about 10^4 s⁻¹. On Cu(111) that holds only if the H that it loses doesn't return. On SiO₂ the precursor is taken up by reacting (O–H* + Mo(NMe₂)₄ → O–Mo(NMe₂)₃* + HNMe₂), at about 10^4 s⁻¹. On SiO₂ DFT didn't search for a barrier on the way to that path's start, so the rate may be too high. Its calculated uptake is within tenfold on the two by r²SCAN+rVV10, but at least tenfold faster on SiO₂ by rev-vdW-DF2 and optB88-vdW. It's over 1 s⁻¹ on both by all 3 methods. Its binding on Cu(111) has these doubts. The bound molecule comes within 2.7 Å of its periodic image, so its energy includes that contact. Its reaction on Cu(111) has these doubts. On its path the molecule comes near its periodic image, so the values include that contact. Its reaction energy is that of a lower form of the product, to which no way was calculated. Its reaction on SiO₂ has these doubts. ", "r²SCAN+rVV10": 0.0, "rev-vdW-DF2": -2.8, "optB88-vdW": -1.2}, {"member": "bare Mo(110)", "note": "By r²SCAN+rVV10, on Mo(110) the precursor binds by 4.3 eV and stays, and is assumed to be taken up at every collision, which is an upper limit, as any barrier on its way in is left out. On Mo(110) its bound state already has a bond far longer than in the gas, and so is partly reacted. On SiO₂ the precursor is taken up by reacting (O–H* + Mo(NMe₂)₄ → O–Mo(NMe₂)₃* + HNMe₂), at about 10^4 s⁻¹. On SiO₂ DFT didn't search for a barrier on the way to that path's start, so the rate may be too high. Its calculated uptake is within tenfold on the two by all 3 methods. It's over 1 s⁻¹ on both by all 3 methods. Its binding on Mo(110) has these doubts. The bound molecule has a bond far longer than in the gas (Mo–N, by 21%), so it's only loosely called whole. Its reaction on SiO₂ has these doubts. ", "r²SCAN+rVV10": 0.0, "rev-vdW-DF2": 0.0, "optB88-vdW": 0.0}, {"member": "bare Pt(111)", "note": "By r²SCAN+rVV10, on Pt(111) the precursor binds by 4.3 eV and stays, and is assumed to be taken up at every collision, which is an upper limit, as any barrier on its way in is left out. On SiO₂ the precursor is taken up by reacting (O–H* + Mo(NMe₂)₄ → O–Mo(NMe₂)₃* + HNMe₂), at about 10^4 s⁻¹. On SiO₂ DFT didn't search for a barrier on the way to that path's start, so the rate may be too high. Its calculated uptake is within tenfold on the two by all 3 methods. It's over 1 s⁻¹ on both by all 3 methods. Its reaction on SiO₂ has these doubts. ", "r²SCAN+rVV10": 0.0, "rev-vdW-DF2": 0.0, "optB88-vdW": 0.0}, {"member": "bare Ru(0001)", "note": "By r²SCAN+rVV10, on Ru(0001) the precursor binds by 4.4 eV and stays, and is assumed to be taken up at every collision, which is an upper limit, as any barrier on its way in is left out. On SiO₂ the precursor is taken up by reacting (O–H* + Mo(NMe₂)₄ → O–Mo(NMe₂)₃* + HNMe₂), at about 10^4 s⁻¹. On SiO₂ DFT didn't search for a barrier on the way to that path's start, so the rate may be too high. Its calculated uptake is within tenfold on the two by all 3 methods. It's over 1 s⁻¹ on both by all 3 methods. Its binding on Ru(0001) has these doubts. The bound molecule comes within 2.7 Å of its periodic image, so its energy includes that contact. Its reaction on SiO₂ has these doubts. ", "r²SCAN+rVV10": 0.0, "rev-vdW-DF2": 0.0, "optB88-vdW": 0.0}, {"member": "bare TiN(100)", "note": "By r²SCAN+rVV10, on TiN(100) the precursor binds by 3.3 eV and stays, and is assumed to be taken up at every collision, which is an upper limit, as any barrier on its way in is left out. On SiO₂ the precursor is taken up by reacting (O–H* + Mo(NMe₂)₄ → O–Mo(NMe₂)₃* + HNMe₂), at about 10^4 s⁻¹. On SiO₂ DFT didn't search for a barrier on the way to that path's start, so the rate may be too high. Its calculated uptake is within tenfold on the two by all 3 methods. It's over 1 s⁻¹ on both by all 3 methods. Its binding on TiN(100) has these doubts. The bound molecule comes within 2.9 Å of its periodic image, so its energy includes that contact. Its reaction on SiO₂ has these doubts. ", "r²SCAN+rVV10": 0.0, "rev-vdW-DF2": 0.0, "optB88-vdW": 0.0}, {"member": "bare cubic TaN(100), distorted", "note": "By r²SCAN+rVV10, on TaN(100) the precursor binds by 5.2 eV and stays, and is assumed to be taken up at every collision, which is an upper limit, as any barrier on its way in is left out. On TaN(100) the face has to rearrange to reach its bound state. On SiO₂ the precursor is taken up by reacting (O–H* + Mo(NMe₂)₄ → O–Mo(NMe₂)₃* + HNMe₂), at about 10^4 s⁻¹. On SiO₂ DFT didn't search for a barrier on the way to that path's start, so the rate may be too high. Its calculated uptake is within tenfold on the two by all 3 methods. It's over 1 s⁻¹ on both by all 3 methods. Its binding on TaN(100) has these doubts. The face has rearranged under the bound molecule, in that 2 of its Ta–N bonds parted. The binding includes that, and no barrier to it was searched for. The program warned of the electronic state or energy of the bound molecule (changed order). Its reaction on SiO₂ has these doubts. Our TaN(100) has only three planes, which may be too few. ", "r²SCAN+rVV10": 0.0, "rev-vdW-DF2": 0.0, "optB88-vdW": 0.0}, {"member": "wurtzite CoO(0001) with 5.7 bridging OH per nm² (a model of cobalt's native oxide)", "note": "By r²SCAN+rVV10, on oxidised Co the precursor is taken up by reacting (O–H* + Mo(NMe₂)₄ → O–Mo(NMe₂)₃* + HNMe₂), at about 10^4 s⁻¹. On SiO₂ the precursor is taken up by reacting (O–H* + Mo(NMe₂)₄ → O–Mo(NMe₂)₃* + HNMe₂), at about 10^4 s⁻¹. On SiO₂ DFT didn't search for a barrier on the way to that path's start, so the rate may be too high. Its calculated uptake is within tenfold on the two by all 4 methods. It's over 1 s⁻¹ on both by all 4 methods. Its binding on oxidised Co has these doubts. The face has rearranged under the bound molecule, in that 2 of its Co–O bonds parted. The binding includes that, and no barrier to it was searched for. In r²SCAN+rVV10 the bound molecule closes the slab's gap, so part of an electron has probably moved between them, and the binding may depend more than usual on the cell and the functional. D3's coefficients for Mo switch near these structures, by a step of about 0.13 eV for each such atom, so HSE06-D3(BJ)'s values are less sure. Its reaction on oxidised Co has these doubts. The total spin changes on its way, and that crossing wasn't calculated. Its reaction on SiO₂ has these doubts. On the cobalt oxide, rev-vdW-DF2 and optB88-vdW nearly close the slab's gap (to 0.1 and 0.2 eV, against 0.9 in r²SCAN+rVV10 and 2.6 in HSE06-D3(BJ)), so their values there deserve less trust. For two layers' loss by heat they put the products 0.4 to 1.1 eV (18 to 36%) below r²SCAN+rVV10's, where HSE06-D3(BJ) put them 0.3 eV above.", "r²SCAN+rVV10": 0.0, "rev-vdW-DF2": 0.0, "optB88-vdW": 0.0, "HSE06-D3(BJ)": 0.0}], "agreement": {"margin": 1.0, "all methods": {"on_each_member's_sign": {"agree": 2, "disagree": 0, "too_close_to_tell": 14}, "on_each_pair's_order": {"agree": 28, "disagree": 0, "too_close_to_tell": 92}}, "rev-vdW-DF2 against r²SCAN+rVV10": {"on_each_member's_sign": {"agree": 2, "disagree": 0, "too_close_to_tell": 14}, "on_each_pair's_order": {"agree": 28, "disagree": 0, "too_close_to_tell": 92}, "mean_difference": -0.519, "mean_absolute_difference_as_percent_of_the_mean_size": null, "mean_absolute_difference_in_changes_between_members_as_percent_of_their_mean_size": 61.6}, "optB88-vdW against r²SCAN+rVV10": {"on_each_member's_sign": {"agree": 2, "disagree": 0, "too_close_to_tell": 14}, "on_each_pair's_order": {"agree": 28, "disagree": 0, "too_close_to_tell": 92}, "mean_difference": 0.106, "mean_absolute_difference_as_percent_of_the_mean_size": null, "mean_absolute_difference_in_changes_between_members_as_percent_of_their_mean_size": 34.5}, "HSE06-D3(BJ) against r²SCAN+rVV10": {"on_each_member's_sign": {"agree": 2, "disagree": 0, "too_close_to_tell": 4}, "on_each_pair's_order": {"agree": 8, "disagree": 0, "too_close_to_tell": 7}, "mean_difference": 0.317, "mean_absolute_difference_as_percent_of_the_mean_size": 23.6, "mean_absolute_difference_in_changes_between_members_as_percent_of_their_mean_size": 27.9}}}, {"quantity": "the precursor's binding energy on the first clean surface less that on the second, in eV, which is negative where the first binds it more strongly", "methods_and_checks": ["Plane-wave PAW DFT, on periodic slabs. Learned potentials quenched any glass and proposed the poses and paths, and r²SCAN+rVV10 refined the lowest, so it gives the structures, bond lengths and charges. The other functionals' energies are single points on those structures, with hybrids only where the slab has a gap. A lower pose or path may exist, and only a few sorts of first reaction were searched. This method's transition states missed our check against measurements: r²SCAN+rVV10 put 18 of 19, mostly of small molecules on silicon and metals, lower against the gas than experiments do, and was off by 0.38 eV on average (76% of their mean size, or 3.7 decades in a rate at 250 °C), and rev-vdW-DF2 by 0.30 eV (59%). A second check judged r²SCAN+rVV10's mean errors by pass marks that we fixed beforehand. Its measurements are mostly of small molecules, and its desorptions mostly of weakly bound ones, near 200 K. The 55 free-energy barriers to desorption from metals were 22% off, mostly too high, which passes, but is no better than guessing one value for all (rev-vdW-DF2 was 30% off, mostly too low, and misses). Without Au and Ag r²SCAN+rVV10's error is 32%, which would miss. The 31 on bare oxides and graphite were 18% off, which passes (rev-vdW-DF2 was 29% off, and misses). The 20 prefactors of desorption were 1.5 decades off, mostly too high, which only just passes, but is no better than guessing one value for all. The 16 free-energy barriers to a first reaction on metals were 26% off, mostly too low, which misses (rev-vdW-DF2 was 26% off, mostly too low, and misses). The 14 free-energy barriers to a layer's decomposition on metals were 51% off, mostly too high, which misses, and is no better than guessing one value for all (rev-vdW-DF2 was 50% off, and misses). The worst was four times too high, in a perfect layer that left its fragments no free site, and 3 more layers gave no value. The 10 chances that a precursor reacts at a collision were 4.2 decades off, too high in 8, which misses, and is no better than guessing one value for all (rev-vdW-DF2 was 4.0 decades off, too high in 8, and misses). About half of those references are our estimates from the dose that saturates a face, whereas the calculation is for its best site. The 12 chances that H₂ or CH₄ reacts at a collision with a metal were 1.6 decades off, too high in 12, which passes (rev-vdW-DF2 was 1.0 decades off, too high in 10, and passes). The 43 full layers' densities were 27% off, which misses. On metals the outcome was right for 42 of 43 molecules that react on heating, and 18 of 27 that leave whole, which misses. Another 5 of its slowest cases hadn't ended. No rate was checked for a precursor of Mo, Ru or Hf, on a native oxide, or for any precursor on a layer. These are calculated steps on ideal slabs, and no forecast of whether or where a film grows, even where the methods agree. A rule that we built on such steps called 22 of 50 published cases of selective deposition rightly (44%), where always saying “no selectivity” gets 25."], "members": [{"member": "Cu₂O(100) with 5.6 bridging OH per nm² (a model of copper's native oxide)", "r²SCAN+rVV10": 0.26, "rev-vdW-DF2": 0.4, "optB88-vdW": 0.42, "HSE06-D3(BJ)": 0.16}, {"member": "Si(100)-(2×1), with one H on each dimer atom", "note": "Its binding on H-terminated Si has these doubts. In r²SCAN+rVV10 the bound molecule closes the slab's gap, so part of an electron has probably moved between them, and the binding may depend more than usual on the cell and the functional. D3's coefficients for Mo switch near these structures, by a step of about 0.11 eV for each such atom, so HSE06-D3(BJ)'s values are less sure. Our H-terminated Si(100) is taken to keep all its H, but a dimer's loss of H₂ costs only 2.2 eV on average in r²SCAN+rVV10. So a hot face has some bare dimers, whose reactions are left out, and can outweigh those that are given.", "r²SCAN+rVV10": 0.65, "rev-vdW-DF2": 0.56, "optB88-vdW": 0.65, "HSE06-D3(BJ)": 0.57}, {"member": "TiN(111), with a full layer of O in the places of the next N, and H on one O in three", "note": "Its binding on oxidised TiN has these doubts. The search for poses also met a reacted state (Mo(NMe₂)₄ → MoC₈H₂₄N₄(H₃)*, with what it took from the face in brackets) at about -2.2 eV in r²SCAN+rVV10, below the bound molecule and every product on the surface that is given. No path to it is given, so the molecule may be held more firmly than these values and rates suggest. Our oxidised TiN ends in a closed, ordered layer, in which each O is bonded to three Ti, with no terminal OH or open Ti. In r²SCAN+rVV10 at 250 °C, eight inhibitors reacted 3 to 26 decades more slowly on it than on our amorphous TiO₂, so a real, disordered oxide on TiN may be far more reactive.", "r²SCAN+rVV10": 0.22, "rev-vdW-DF2": 0.25, "optB88-vdW": 0.26}, {"member": "a disordered RuO₂ layer on Ru(0001), with 3.8 OH per nm² (a model of ruthenium's native oxide)", "note": "Its binding on oxidised Ru has these doubts. The face has rearranged under the bound molecule, in that 1 of its Ru–O bonds parted. The binding includes that, and no barrier to it was searched for. In r²SCAN+rVV10 the sizes of the face's moments grow by 3 μB in all under the bound molecule, and the binding includes that change.", "r²SCAN+rVV10": -2.44, "rev-vdW-DF2": -1.9, "optB88-vdW": -1.92}, {"member": "amorphous MoO₃ with 4.1 OH per nm² (a model of molybdenum's native oxide)", "note": "Its binding on oxidised Mo has these doubts. D3's coefficients for Mo switch near these structures, by a step of about 0.18 eV for each such atom, so HSE06-D3(BJ)'s values are less sure.", "r²SCAN+rVV10": -2.18, "rev-vdW-DF2": -1.89, "optB88-vdW": -2.04, "HSE06-D3(BJ)": -1.64}, {"member": "amorphous Si₃N₄ with 4.3 NH₂ and 4.3 NH per nm²", "note": "Its binding on Si₃N₄ has these doubts. D3's coefficients for Mo switch near these structures, by a step of about 0.11 eV for each such atom, so HSE06-D3(BJ)'s values are less sure.", "r²SCAN+rVV10": 0.55, "rev-vdW-DF2": 0.57, "optB88-vdW": 0.55, "HSE06-D3(BJ)": 0.43, "ωB97M-V": 0.35}, {"member": "amorphous WO₃ with 4.1 OH per nm² (a model of tungsten's native oxide)", "note": "Its binding on oxidised W has these doubts. In r²SCAN+rVV10 both the bound molecule and the face have gained spin, so an electron has probably moved between them, and the binding includes that. D3's coefficients for W switch near these structures, by a step of about 0.13 eV for each such atom, so HSE06-D3(BJ)'s values are less sure.", "r²SCAN+rVV10": -0.85, "rev-vdW-DF2": -0.66, "optB88-vdW": -0.74, "HSE06-D3(BJ)": -0.3}, {"member": "bare C54-TiSi₂(001)", "r²SCAN+rVV10": -3.16, "rev-vdW-DF2": -3.0, "optB88-vdW": -2.67}, {"member": "bare Co(0001)", "note": "Its binding on Co(0001) has these doubts. The bound molecule comes within 2.6 Å of its periodic image, so its energy includes that contact.", "r²SCAN+rVV10": -1.55, "rev-vdW-DF2": -1.24, "optB88-vdW": -1.13}, {"member": "bare Cu(111)", "note": "Its binding on Cu(111) has these doubts. The bound molecule comes within 2.7 Å of its periodic image, so its energy includes that contact.", "r²SCAN+rVV10": -0.46, "rev-vdW-DF2": 0.08, "optB88-vdW": 0.17}, {"member": "bare Mo(110)", "note": "Its binding on Mo(110) has these doubts. The bound molecule has a bond far longer than in the gas (Mo–N, by 21%), so it's only loosely called whole.", "r²SCAN+rVV10": -2.94, "rev-vdW-DF2": -2.62, "optB88-vdW": -2.29}, {"member": "bare Pt(111)", "r²SCAN+rVV10": -2.95, "rev-vdW-DF2": -2.25, "optB88-vdW": -2.09}, {"member": "bare Ru(0001)", "note": "Its binding on Ru(0001) has these doubts. The bound molecule comes within 2.7 Å of its periodic image, so its energy includes that contact.", "r²SCAN+rVV10": -3.02, "rev-vdW-DF2": -2.46, "optB88-vdW": -2.06}, {"member": "bare TiN(100)", "note": "Its binding on TiN(100) has these doubts. The bound molecule comes within 2.9 Å of its periodic image, so its energy includes that contact.", "r²SCAN+rVV10": -1.89, "rev-vdW-DF2": -1.23, "optB88-vdW": -1.25}, {"member": "bare cubic TaN(100), distorted", "note": "Its binding on TaN(100) has these doubts. The face has rearranged under the bound molecule, in that 2 of its Ta–N bonds parted. The binding includes that, and no barrier to it was searched for. The program warned of the electronic state or energy of the bound molecule (changed order). Our TaN(100) has only three planes, which may be too few. ", "r²SCAN+rVV10": -3.81, "rev-vdW-DF2": -2.99, "optB88-vdW": -3.02}, {"member": "wurtzite CoO(0001) with 5.7 bridging OH per nm² (a model of cobalt's native oxide)", "note": "Its binding on oxidised Co has these doubts. The face has rearranged under the bound molecule, in that 2 of its Co–O bonds parted. The binding includes that, and no barrier to it was searched for. In r²SCAN+rVV10 the bound molecule closes the slab's gap, so part of an electron has probably moved between them, and the binding may depend more than usual on the cell and the functional. D3's coefficients for Mo switch near these structures, by a step of about 0.13 eV for each such atom, so HSE06-D3(BJ)'s values are less sure. On the cobalt oxide, rev-vdW-DF2 and optB88-vdW nearly close the slab's gap (to 0.1 and 0.2 eV, against 0.9 in r²SCAN+rVV10 and 2.6 in HSE06-D3(BJ)), so their values there deserve less trust. For two layers' loss by heat they put the products 0.4 to 1.1 eV (18 to 36%) below r²SCAN+rVV10's, where HSE06-D3(BJ) put them 0.3 eV above.", "r²SCAN+rVV10": -0.62, "rev-vdW-DF2": -0.81, "optB88-vdW": -0.78, "HSE06-D3(BJ)": 0.18}], "agreement": {"margin": 0.05, "all methods": {"on_each_member's_sign": {"agree": 14, "disagree": 2}, "on_each_pair's_order": {"agree": 108, "disagree": 3, "too_close_to_tell": 9}}, "rev-vdW-DF2 against r²SCAN+rVV10": {"on_each_member's_sign": {"agree": 15, "disagree": 1}, "on_each_pair's_order": {"agree": 112, "disagree": 2, "too_close_to_tell": 6}, "mean_difference": 0.312, "mean_absolute_difference_as_percent_of_the_mean_size": 20.2, "mean_absolute_difference_in_changes_between_members_as_percent_of_their_mean_size": 20.1}, "optB88-vdW against r²SCAN+rVV10": {"on_each_member's_sign": {"agree": 15, "disagree": 1}, "on_each_pair's_order": {"agree": 112, "disagree": 2, "too_close_to_tell": 6}, "mean_difference": 0.391, "mean_absolute_difference_as_percent_of_the_mean_size": 23.8, "mean_absolute_difference_in_changes_between_members_as_percent_of_their_mean_size": 23.5}, "HSE06-D3(BJ) against r²SCAN+rVV10": {"on_each_member's_sign": {"agree": 5, "disagree": 1}, "on_each_pair's_order": {"agree": 14, "disagree": 0, "too_close_to_tell": 1}, "mean_difference": 0.265, "mean_absolute_difference_as_percent_of_the_mean_size": 42.9, "mean_absolute_difference_in_changes_between_members_as_percent_of_their_mean_size": 37.3}}}]}